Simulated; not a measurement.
{"formula": "SrCaSn2", "space_group": "Pmc2_1", "property": "orbital make-up of the electronic states", "method": {"name": "r²SCAN, with Löwdin's projections of the states", "program": "our DFT code", "known_error": "In our tests on 61 crystals, our DFT code and VASP agreed within 0.05 eV on a centre and 1 point on a share nine times in ten, but another choice of orbitals often changes a share by 10 to 60% of itself, and typically moves a centre by 0.1 eV, or by 0.3 for an early metal's d and 0.7 for a metal's p."}, "notes": ["Our DFT code projects the states on free atoms' orbitals, made orthogonal by Löwdin's method, and our own script averages over energy, so counts and shares are approximate.", "A shell's centre is the mean energy of the middle 80% of its filled states, over all its element's atoms, and its marks are the means around their 10% and 90% points. Its count includes its share of the bonds, so a formally empty shell has one too.", "Energies are from the Fermi level, and states are counted down to −17 eV. A shell may have gaps between its marks, so its centre is a mean and needn't be a level. Weight in a distant band can pull a mark far out, and the centre too.", "Densities of states are of both spins, and are converged to about 5%, except beside narrow peaks and in dips. Those at the Fermi level are averaged over about 0.1 eV, so beside a steep edge they take in its tail.", "The rest of the states lies in shells that aren't named, such as most elements' outer s, or in no orbital, as between the atoms. Most metals' empty p shells aren't projected on, so their neighbours' counts and shares take in part of that weight.", "The empty d shells of Sr and Ca are projected on for the shares, and not for the counts.", "The d shells of Sr and Ca are wide enough to take in part of the neighbours' states, so their weight at the Fermi level can be too high.", "These states are calculated without spin–orbit coupling, which would split Sn 5p."], "values": {"filled_shells": {"Sn 5s": {"electrons_per_atom": 1.6, "centre_eV": -7.53, "lower_mark_eV": -9.4, "upper_mark_eV": -4.5}, "Sn 5p": {"electrons_per_atom": 3.6, "centre_eV": -2.25, "lower_mark_eV": -5.1, "upper_mark_eV": -0.9}}, "states_at_the_fermi_level_per_eV_per_atom": 0.38, "mean_states_per_eV_per_atom_in_ranges_from_the_fermi_level": {"−1.5 to 0 eV": 0.36, "−0.3 to 0 eV": 0.22, "0 to 0.3 eV": 0.57, "0 to 1.5 eV": 0.6}, "shares_at_the_fermi_level_percent": {"Sn 5p": 33, "Sr 4d": 32, "Ca 3d": 21, "Sn 5s": 4, "the rest": 10}, "states_at_the_fermi_level_per_eV_per_atom_of_its_element": {"Sr 4d": 0.49, "Ca 3d": 0.31, "Sn 5s": 0.027, "Sn 5p": 0.25}}, "structure": {"cell": {"a": 4.449, "b": 6.368, "c": 9.236}, "sites": [["Sr", "2a", 0, 0.1281, 0], ["Ca", "2b", 0.5, 0.3716, 0.3599], ["Sn", "2a", 0, 0.3875, 0.6331], ["Sn", "2b", 0.5, 0.124, 0.726]], "relaxed_in": "r²SCAN", "starting_structure": "a calculated one from the Alexandria database"}, "ground_state": {"method": "r²SCAN", "program": "our DFT code", "energy_above_hull_meV_per_atom": 31, "magnetic_order": "none"}, "notes_on_the_results": {"notes": ["Within 1.5 eV of the Fermi level the density of states, per eV and atom and averaged over about 0.1 eV, is highest (0.86) at +1.40 eV. Within 1.5 eV of the Fermi level it is lowest (0.18) at −0.25 eV."]}, "run_times": {"this_property": ["Our DFT code, r²SCAN single point with density of states, 2 runs (8 atoms, 192 k-points, 1,155-point k-mesh for the density of states): 39 to 40 s each on 16 vCPUs (AMD EPYC).", "Of these, the runs added for the analysis of the shells (methods run: r²SCAN) used 11 vCPU-minutes.", "Of these, the runs added for the analysis of the Fermi level (methods run: r²SCAN) used 10 vCPU-minutes.", "A calculation may also rest on runs that weren't added for it."]}}